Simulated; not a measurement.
{"formula": "MgPd5Al", "space_group": "P4/mmm", "property": "plasma frequency and Fermi velocity", "method": {"name": "r²SCAN", "program": "The DFT code and BoltzTraP2 26.3.1", "known_error": "In our tests on 28 metals, its plasma frequencies missed the measured ones by 13% in the median and were mostly too high, most of all in the magnets Fe and FeSn, at 1.7 and 2.6 times the measured."}, "notes": ["BoltzTraP2 interpolated the bands from 1152 irreducible k-points. The sums over the Fermi surface are at 300 K, without spin–orbit coupling. The plasma frequency is Drude's, unscreened. All electrons are taken to have one mean free path λ, which isn't calculated. Correlations that make electrons heavier are left out."], "structure": {"cell": {"a": 4.05, "c": 6.696}, "sites": [["Mg", "1a", 0, 0, 0], ["Pd", "1c", 0.5, 0.5, 0], ["Pd", "4i", 0, 0.5, 0.2845], ["Al", "1d", 0.5, 0.5, 0.5]], "relaxed_in": "r²SCAN", "starting_structure": "a calculated one from the Alexandria database"}, "values": {"plasma_frequency_eV": 5.23, "rms_fermi_velocity_1e5_m_per_s": 6.36, "resistivity_times_mean_free_path_1e-16_ohm_m2": 12.8, "lowest_plasma_frequency_eV": 5.17, "highest_plasma_frequency_eV": 5.25, "resistivity_times_mean_free_path_along_best_axis_1e-16_ohm_m2": 12.7, "resistivity_times_mean_free_path_along_worst_axis_1e-16_ohm_m2": 12.9}, "ground_state": {"method": "r²SCAN", "program": "dft", "energy_above_hull_meV_per_atom": 97, "magnetic_order": "none"}, "notes_on_the_results": {"notes": ["The plasma frequency is 5.25 eV in the ab plane and 5.17 along c, with a root mean square of 5.23. On their own k-mesh, these sums have 0.41 states per eV and atom at the Fermi level.", "The resistivity times λ is 12.9 × 10⁻¹⁶ Ω m² in the ab plane and 12.7 along c, with a harmonic mean of 12.8."]}, "run_times": {"this_property": ["r²SCAN single point with band energies, 2 runs (7 atoms, 384 k-points): 8 s (bands at 75 k-points) and 15 s (bands at 180 k-points) on 4 vCPUs.", "r²SCAN single point with band energies, 5 runs (7 atoms, 384 k-points): from 5 s (bands at 320 k-points) to 11 s (bands at 1,152 k-points) on 16 vCPUs (AMD EPYC), summing to 36 s.", "BoltzTraP2, band interpolation and Boltzmann transport, 4 runs (7 atoms, 5 bands): from 14 s (440 irreducible k-points) to 26 s (1,152 irreducible k-points) on 4 vCPUs (AMD EPYC), summing to 76 s.", "Together these used 16 vCPU-minutes."]}}